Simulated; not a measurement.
{"formula": "KSr3Br7", "space_group": "Cmcm", "property": "relaxed structure and formation energy", "method": {"name": "r²SCAN+rVV10", "program": "dft", "known_error": "On compounds with a large volume per atom in our tests, it missed measured formation enthalpies by 0.06 eV per atom and volumes by 1.7% on average."}, "notes": ["The hull is built from a list of measured and predicted phases of these elements, in the same method. Most of those were relaxed by a learned potential and then loosely by DFT, which in a few left the potential's cell as it was.", "A label such as Sr1 counts that element's sites, in the structure's order.", "Our list of phases has no other structure of this formula, so none was compared.", "The gap of a halide in r²SCAN+rVV10 is typically 25 to 35% too narrow, by our tests."], "structure": {"cell": {"a": 10.826, "b": 14.676, "c": 10.011}, "sites": [["K", "4a", 0, 0, 0], ["Sr", "4b", 0, 0.5, 0], ["Sr", "8g", 0.2288, 0.2374, 0.25], ["Br", "4c", 0, 0.1225, 0.25], ["Br", "4c", 0, 0.3765, 0.25], ["Br", "4c", 0, 0.6471, 0.25], ["Br", "16h", 0.2466, 0.1243, 0.5185]], "relaxed_in": "r²SCAN+rVV10", "before_relaxation": {"source": "a guess, made by putting other elements into a known structure and scaling its cell", "space_group": "Cmcm", "cell": {"a": 10.824, "b": 14.734, "c": 10.341}, "sites": [["K", "4a", 0, 0, 0], ["Sr", "4b", 0, 0.5, 0], ["Sr", "8g", 0.2277, 0.2352, 0.25], ["Br", "4c", 0, 0.1107, 0.25], ["Br", "4c", 0, 0.3733, 0.25], ["Br", "4c", 0, 0.6409, 0.25], ["Br", "16h", 0.2454, 0.1244, 0.518]]}}, "values": {"formation_energy_eV_per_atom": -2.275, "energy_above_hull_meV_per_atom": 84, "cohesive_energy_eV_per_atom": 3.83, "band_gap_eV": 4.28, "gap_is_direct": true, "least_direct_gap_eV": 4.28, "density_g_per_cm3": 3.6, "volume_Å3_per_atom": 36.15, "magnetic_order": "none", "dimensions_of_bonding": 3, "is_polar": false, "nearest_neighbours_Å": {"Sr–Br": 3.0, "K–Br": 3.08}, "neighbours": {"K": "6 Br (2 at 3.08 and 4 at 3.24 Å)", "Sr1": "8 Br (2 at 3.09, 4 at 3.30 and 2 at 3.31 Å) [SrBr₈ cube]", "Sr2": "7 Br at 3.00 to 3.22 Å", "Br1": "2 Sr at 3.00 Å and 2 K at 3.08 Å", "Br2": "4 Sr (2 at 3.09 and 2 at 3.21 Å)", "Br3": "4 Sr (2 at 3.22 and 2 at 3.31 Å)", "Br4": "3 Sr (1 at 3.09, 1 at 3.16 and 1 at 3.30 Å) and 1 K at 3.24 Å"}, "lowest_mixture_of_other_formulas": [{"formula": "KSr2Br5", "space_group": "P2_1/c", "share_of_atoms": 0.727, "formation_energy_eV_per_atom": -2.334, "structure_is_from": "the Materials Project"}, {"formula": "SrBr2", "space_group": "P4/n", "share_of_atoms": 0.273, "formation_energy_eV_per_atom": -2.424, "structure_is_from": "the Materials Project"}], "energy_above_that_mixture_meV_per_atom": 84}, "notes_on_the_results": {"notes": ["DFT reaches this structure both by itself and after a learned potential has taken the relaxation's first steps. No distortion of lower symmetry was looked for, except any that an order of spins or orbitals brings, so the crystal may be unstable against one.", "The formation energy is relative to bcc K, fcc Sr (ferromagnetic in r²SCAN+rVV10, unlike the real metal; the moments lower it by about 8 meV per atom) and solid Br₂.", "No moments survive from a start with parallel spins.", "The band gap is direct, at Γ."]}, "run_times": {"relaxation_and_ground_state": ["The learned potential PET-MAD, first guess at the structure, which DFT may not use (22 atoms): 14 s on 4 vCPUs (AMD EPYC).", "r²SCAN+rVV10 single point, 2 runs (22 atoms, 16 k-points, spin-polarised): 22 to 29 s each on 16 vCPUs (AMD EPYC).", "r²SCAN+rVV10 relaxation, 3 runs (22 atoms): from 22 s (8 k-points, 4 steps) to 38 s (16 k-points, 6 steps) on 16 vCPUs (AMD EPYC), summing to 88 s.", "r²SCAN+rVV10 single point with band energies (22 atoms, 16 k-points, bands at 36 k-points): 36 s on 16 vCPUs (Intel Xeon).", "r²SCAN+rVV10 single point with band energies (22 atoms, 16 k-points, bands at 4 k-points): 45 s on 4 vCPUs (Intel Xeon).", "Together these used 51 vCPU-minutes."]}}